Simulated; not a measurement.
{"formula": "Sr2CrSbO6", "space_group": "I4/m", "property": "band gap", "method": {"name": "HSE06, without phonons or spin–orbit coupling, but for the values that name the coupling", "program": "dft", "known_error": "In our tests on 44 magnetic insulators of 3d metals, HSE06 missed the measured gap, mostly an edge of absorption, by 0.7 eV on average, and was usually too wide."}, "notes": ["Whether the gap is direct is judged in the zone of the magnetic cell, which is twice as large as the crystal's primitive cell and folds its bands.", "Excitations within a partly filled d shell can absorb light far below this gap.", "That is with the moments along c, and is only an estimate, since a magnet's band edges may be other states in the two methods.", "The remaining notes are on the crystal's structure and ground state.", "r²SCAN+U can choose the wrong magnetic order, or give one to a crystal that really has none."], "values": {"band_gap_eV": 3.49, "gap_type": "indirect", "least_direct_gap_eV": 3.54, "band_gap_with_spin_orbit_eV": 3.49, "sizes_of_the_largest_moments_within_atomic_spheres_μB": {"Cr": 2.45}}, "measured": ["Measured on Sr2CrSbO6 (P-1): ordered moment 2.368 μB (for Cr, 2 K, neutron powder diffraction)."], "structure": {"cell": {"a": 5.545, "c": 7.963}, "sites": [["Sr", "4d", 0, 0.5, 0.25], ["Cr", "2a", 0, 0, 0], ["Sb", "2b", 0, 0, 0.5], ["O", "4e", 0, 0, 0.2514], ["O", "8h", 0.2138, 0.289, 0]], "relaxed_in": "r²SCAN+U (U = 1 eV on Cr)", "starting_structure": "a calculated one from the Materials Project"}, "ground_state": {"method": "r²SCAN+U", "program": "dft", "energy_above_hull_meV_per_atom": 0, "band_gap_eV": 2.18, "band_gap_with_spin_orbit_eV": 2.19, "magnetic_order": "antiferromagnetic"}, "notes_on_the_results": {"notes": ["Spin–orbit coupling doesn't change the gap in r²SCAN+U on this structure, and so is taken not to change HSE06's."]}, "run_times": {"this_property": ["HSE06 single point (20 atoms, 32 k-points, spin-polarised): 37 s on 16 vCPUs (AMD EPYC)."]}}